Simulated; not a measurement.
{"formula": "Sn2O(CN2)", "space_group": "Pccn", "property": "refractive index and optical absorption", "method": {"name": "r²SCAN by independent particles, moved to HSE06's gap, without excitons, local fields, phonons or spin–orbit coupling", "program": "dft", "known_error": "In our tests on 54 crystals with direct gaps over 1.2 eV, it missed the refractive index measured below the gap by 3% on average, while Abbe numbers were about a quarter too high, and absorption near the edge was often only half the measured."}, "notes": ["Local fields, which are strong in a molecule or a molecular ion, would lower the index most along its bonds, and can halve the birefringence, though they hardly changed a carbonate's.", "The onsets share the error of HSE06's gap. In our tests on 150 semiconductors to which it gave 1 to 4 eV, HSE06 missed the measured gap by 0.3 eV on average, and was up to about 1 eV too narrow in ionic ones.", "Coordinates of k are in the reciprocal axes of the conventional cell.", "The remaining notes are on the crystal's structure and ground state.", "The gap in r²SCAN is typically 20 to 30% too narrow, by our tests."], "structure": {"cell": {"a": 5.46, "b": 13.506, "c": 5.561}, "sites": [["Sn", "8e", 0.0476, 0.1505, 0.4651], ["C", "4a", 0, 0, 0], ["O", "4c", 0.25, 0.25, 0.2504], ["N", "8e", 0.1231, 0.0665, 0.0874]], "relaxed_in": "r²SCAN", "starting_structure": "a calculated one from the Materials Cloud three-dimensional crystals database, as copied in the data set Massive Atomic Diversity"}, "values": {"refractive_index_at_long_wavelengths": 2.38, "electronic_permittivity": 5.67, "refractive_index_at_589_nm": 2.62, "refractive_index_at_589_nm_by_polarisation": {"along a": 2.48, "along b": 2.87, "along c": 2.48}, "birefringence_at_long_wavelengths": 0.231, "birefringence_at_589_nm": 0.393, "abbe_number": null, "onset_of_direct_absorption_at_1_per_μm_eV": 2.37, "onset_above_band_gap_eV": 0.37, "onset_of_direct_absorption_at_10_per_μm_eV": 2.99, "direct_absorption_at_589_nm_per_μm": 0, "efficiency_of_an_ideal_solar_cell_0.5_μm_thick_by_direct_absorption_percent": 12.0}, "ground_state": {"method": "r²SCAN", "program": "dft", "energy_above_hull_meV_per_atom": 78, "magnetic_order": "none"}, "notes_on_the_results": {"notes": ["Every transition is moved up by 0.42 eV, which makes the least direct gap 2.35 eV, as in HSE06. The band gap in HSE06 is 1.99 eV, and without phonons nothing is absorbed between the two.", "The transition across r²SCAN's least direct gap, at a point near k = (0, 0, 0.22), is allowed: its Kane energy 2|p|²/m is 1.42 eV, as a mean over polarisations (0.00 along a, 4.3 along b and 0.00 along c).", "Some polarisation reaches 1 per μm at 2.35 eV, and at 2.95 eV all of them do, a spread of 0.60 eV. By axis, it is first reached at 2.75 eV along a, 2.35 eV along b and 2.95 eV along c.", "Up to 9 eV, the mean ε₂, smoothed, has a peak of 6.7 at 4.7 eV.", "The mean index rises by 0.2533 from 656 to 486 nm, for an Abbe number of 6.4, which doesn't count, since the crystal absorbs at or near those wavelengths.", "Sunlight (AM1.5G) offers 14.7 mA/cm² above the band gap of 1.99 eV, of which a film 500 nm thick on a mirror, with no reflection at its front, absorbs 7.8 by direct transitions. With only the radiative loss of a perfect absorber with that gap, a film's efficiency would be 12.0%. With so indirect a gap a real film also absorbs with a phonon's help, as silicon does, and could be far more efficient."]}, "run_times": {"this_property": ["HSE06 single point with band energies (24 atoms, 24 k-points, bands at 3 k-points): 65 s on 16 vCPUs (AMD EPYC).", "r²SCAN single point with independent-particle optics, 2 runs (24 atoms, 36 k-points): 33 s (1 k-point for the optics, 37 empty bands) and 5.7 min (83 empty bands) on 4 vCPUs (AMD EPYC).", "Together these used 42 vCPU-minutes."]}}